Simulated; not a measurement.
{"formula": "Li2AgBiI6", "space_group": "R3", "property": "orbital make-up of the electronic states", "method": {"name": "r²SCAN+rVV10, with Löwdin's projections of the states", "program": "our DFT code", "known_error": "In our tests on 61 crystals, our DFT code and VASP agreed within 0.05 eV on a centre and 1 point on a share nine times in ten, but another choice of orbitals often changes a share by 10 to 60% of itself, and typically moves a centre by 0.1 eV, or by 0.3 for an early metal's d and 0.7 for a metal's p."}, "notes": ["Our DFT code projects the states on free atoms' orbitals, made orthogonal by Löwdin's method, and our own script averages over energy, so counts and shares are approximate.", "A shell's centre is the mean energy of the middle 80% of its filled states, over all its element's atoms, and its marks are the means around their 10% and 90% points. Its count includes its share of the bonds, so a formally empty shell has one too.", "Energies are from the valence-band top, and states are counted down to −12 eV, or −17 for Bi 6s, Bi 6p and I 5p. A shell may have gaps between its marks, so its centre is a mean and needn't be a level. Weight in a distant band can pull a mark far out, and the centre too.", "The shares of the highest filled and the lowest empty state are means over any states that are degenerate with them. Those within 0.3 eV can differ, since a flatter band nearby can outweigh that state.", "The rest of the states lies in shells that aren't named, such as most elements' outer s, or in no orbital, as between the atoms. Most metals' empty p shells aren't projected on, so their neighbours' counts and shares take in part of that weight.", "These states are calculated without spin–orbit coupling, which would split Bi 6p and I 5p.", "The remaining notes are on the crystal's structure and ground state.", "r²SCAN+rVV10 puts Cu's and Ag's filled d levels too high, so such a compound's gap is typically 1 to 2 eV too narrow, and can close.", "With spin–orbit coupling a gap in r²SCAN+rVV10 is usually too narrow, so it needn't be nearer the real one than the gap without."], "structure": {"cell": {"a": 7.495, "c": 20.715}, "sites": [["Li", "3a", 0, 0, 0], ["Li", "3a", 0, 0, 0.494], ["Ag", "3a", 0, 0, 0.1885], ["Bi", "3a", 0, 0, 0.6785], ["I", "9b", 0.01, 0.3194, 0.089], ["I", "9b", 0.0024, 0.6507, 0.2522]], "relaxed_in": "r²SCAN+rVV10", "starting_structure": "a calculated one from the Alexandria database"}, "values": {"filled_shells": {"Ag 4d": {"electrons_per_atom": 9.9, "centre_eV": -2.68, "lower_mark_eV": -3.5, "upper_mark_eV": -1.1}, "Bi 6s": {"electrons_per_atom": 2.0, "centre_eV": -10.41, "lower_mark_eV": -12.9, "upper_mark_eV": -4.5}, "Bi 6p": {"electrons_per_atom": 2.3, "centre_eV": null, "lower_mark_eV": null, "upper_mark_eV": -1.8}, "I 5p": {"electrons_per_atom": 5.4, "centre_eV": -1.77, "lower_mark_eV": -3.6, "upper_mark_eV": -0.5}}, "shares_within_0.3_eV_of_the_valence_band_top_percent": {"I 5p": 79, "Ag 4d": 17, "Bi 6s": 2, "Bi 6p": 1, "the rest": 1}, "shares_within_0.3_eV_of_the_conduction_band_bottom_percent": {"Bi 6p": 50, "I 5p": 27, "the rest": 22}, "shares_of_the_highest_filled_state_percent": {"I 5p": 77, "Ag 4d": 18, "Bi 6s": 3, "the rest": 1}, "shares_of_the_lowest_empty_state_percent": {"Bi 6p": 47, "I 5p": 26, "the rest": 26}}, "ground_state": {"method": "r²SCAN+rVV10", "program": "our DFT code", "energy_above_hull_meV_per_atom": 28, "magnetic_order": "none"}, "notes_on_the_results": {"notes": ["Part of Bi 6p lies far down, among the s bands, which pull its lower mark down to −9.9 eV, and can pull its centre too, which comes out at −3.76 eV, so neither is given as a value."]}, "run_times": {"this_property": ["Our DFT code, r²SCAN+rVV10 single point with density of states (10 atoms, 4×4×4 k-mesh, 9×9×9 k-mesh for the density of states): 84 s on 16 vCPUs (Intel Xeon)."]}}